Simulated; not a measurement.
{"formula": "Sr4NiRh3O12", "space_group": "Im-3m", "property": "magnetic ground state among collinear orders", "method": {"name": "r²SCAN+U (U = 2.4 eV on Ni)", "program": "dft", "known_error": "On oxides and halides with a U in our tests, it told rightly whether a magnet has a net moment or is an antiferromagnet in 158 of 184, missed measured ordered moments by 0.3 μB on average, and gave an order to 10 of 11 that really have none. Its competing phases and elements may have used any of our builds. Put on one zero, their energies agreed within 0.13 meV per atom in nine of ten, but about one magnetic run in fifty ended in another state."}, "notes": ["The moments are spins alone, and a site's is that within a sphere whose radius is about 0.4 of its atom's shortest bond. That holds only a third to three quarters of a 4d or 5d ion's spin.", "A label such as O1 counts that element's sites, in the structure's order.", "Moments that are too large can reverse the polarisation's sign, as they do in iron."], "caution": "Some of these results are doubtful; see the notes after them.", "structure": {"cell": {"a": 7.868}, "sites": [["Sr", "8c", 0.25, 0.25, 0.25], ["Ni", "2a", 0, 0, 0], ["Rh", "6b", 0, 0.5, 0.5], ["O", "12d", 0.25, 0, 0.5], ["O", "12e", 0.2563, 0, 0]], "relaxed_in": "r²SCAN+U (U = 2.4 eV on Ni)", "starting_structure": "a calculated one from the Alexandria database"}, "values": {"magnetic_order": "ferromagnetic", "kind_of_order_is_decided_in_this_method": true, "net_moment_μB_per_formula_unit": 8.07, "magnetisation_T": 0.39, "site_moments_μB": {"Ni": 1.7, "Rh": 1.02, "O1": 0.14, "O2": 0.23}, "spin_polarisation_at_fermi_level_percent": -64, "list_of_orders": [{"order": "parallel spins", "energy_meV_per_magnetic_atom": 0}, {"order": "spins opposed in 1/6 of the Ni–Rh pairs at 3.93 Å, 1/6 of the Rh–Rh pairs at 3.93 Å and 1/3 of the Ni–Rh pairs at 5.56 Å", "energy_meV_per_magnetic_atom": 22}, {"order": "Ni opposed to Rh (spins opposed in all of the Ni–Rh pairs at 3.93 Å, none of the Rh–Rh pairs at 3.93 Å and all of the Ni–Rh pairs at 5.56 Å)", "energy_meV_per_magnetic_atom": 36}, {"order": "spins opposed in all of the Ni–Rh pairs at 3.93 Å, all of the Rh–Rh pairs at 3.93 Å and none of the Ni–Rh pairs at 5.56 Å (0.6 μB on Rh)", "energy_meV_per_magnetic_atom": 106}]}, "ground_state": {"method": "r²SCAN+U", "program": "dft", "energy_above_hull_meV_per_atom": 41}, "notes_on_the_results": {"notes": ["By their coarse meshes of k-points, the list's energies can be several meV off.", "The polarisation is averaged over about 0.1 eV, and is negative since it favours the minority spin.", "The pairs that O bridges at over 140° are Ni–O–Rh at 3.93 Å (180°); and Rh–O–Rh at 3.93 Å (180°).", "This is the lowest state found from 11 collinear starts. The list's distances and energies, per Ni or Rh atom, are from rougher runs with fewer k-points, on the structure relaxed from parallel spins. With the two compared states relaxed and with the full k-points, the best other state of short period, with Ni opposed to Rh, lies 34 meV per Ni or Rh atom higher. An order that turns over less often, as with two layers up and two down, or unevenly, as with one spin in four, lies closer to parallel spins, at +19.9 meV per Ni or Rh atom with the full k-points, but isn't counted as the best other state. The list leaves out further states, from +44 up.", "The electrons with a U may settle in several states, and this is the lowest that a search found in this cell.", "It isn't a half-metal: the minority spin has a gap of 0.10 eV, but the Fermi level lies 0.23 eV above it.", "The crystal comes out as a metal with its U, which suits insulators: a U favours moments, and an order of charges or orbitals that would open a gap can be missed.", "The ground state leaves out spin–orbit coupling, which is strong on Rh, and can change or remove the moments, and with them the order and any gap."]}}